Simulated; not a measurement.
{"formula": "Ba2Gd(BO3)2Cl", "space_group": "P2_1/m", "property": "Bader charges", "method": {"name": "r²SCAN, with Bader's analysis of the density", "program": "our DFT code", "known_error": "In our tests on over 100 crystals, our DFT code's and VASP's mean charges of an element differed by 0.01 e in the median, and by about 0.3 e at most, in perchlorates, where our DFT code's match a calculation with all the electrons."}, "notes": ["A Bader charge is not an oxidation state: in a salt it's usually smaller, and in an alloy it also counts how the atoms share the space.", "Our own script averages the atoms' charges, and gives any maximum of the density on a bond between two like atoms of a non-metal or metalloid to those atoms.", "The remaining notes are on the crystal's structure and ground state.", "The gap in r²SCAN is typically 20 to 30% too narrow, by our tests.", "r²SCAN can choose the wrong magnetic order, or give one to a crystal that really has none."], "structure": {"cell": {"a": 6.478, "b": 5.336, "c": 11.384, "beta": 95.91}, "sites": [["Ba", "2e", 0.0939, 0.25, 0.2084], ["Ba", "2e", 0.3413, 0.25, 0.5735], ["Gd", "2e", 0.3461, 0.25, 0.9114], ["B", "2e", 0.6249, 0.25, 0.2778], ["B", "2e", 0.7894, 0.25, 0.9246], ["O", "2e", 0.4748, 0.25, 0.3545], ["O", "2e", 0.9902, 0.25, 0.9023], ["O", "4f", 0.2893, 0.5292, 0.7584], ["O", "4f", 0.3227, 0.5306, 0.0673], ["Cl", "2e", 0.8497, 0.25, 0.5848]], "relaxed_in": "r²SCAN", "starting_structure": "a calculated one from the Materials Project"}, "values": {"mean_charges_e": {"Ba": 1.63, "Gd": 2.23, "B": 2.4, "O": -1.58, "Cl": -0.83}, "mean_basin_volumes_Å3": {"Ba": 25.2, "Gd": 14.2, "B": 1.7, "O": 15.8, "Cl": 33.0}}, "ground_state": {"method": "r²SCAN", "program": "our DFT code", "energy_above_hull_meV_per_atom": 0, "magnetic_order": "antiferromagnetic"}, "run_times": {"this_property": ["Our DFT code, r²SCAN single point with Bader charges (24 atoms, 108 k-points, spin-polarised): 72 s on 16 vCPUs (AMD EPYC)."]}}